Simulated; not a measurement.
{"formula": "Ni5GaSe8", "space_group": "F-43m", "property": "Bader charges", "method": {"name": "r²SCAN, with Bader's analysis of the density", "program": "our DFT code", "known_error": "In our tests on over 100 crystals, our DFT code's and VASP's mean charges of an element differed by 0.01 e in the median, and by about 0.3 e at most, in perchlorates, where our DFT code's match a calculation with all the electrons."}, "notes": ["Sites are numbered by element in the order of the structure's list, and are given only where an element's atoms differ by 0.05 e or more.", "A Bader charge is not an oxidation state: in a salt it's usually smaller, and in an alloy it also counts how the atoms share the space.", "Our own script averages the atoms' charges, and gives any maximum of the density on a bond between two like atoms of a non-metal or metalloid to those atoms.", "Electrons between the atoms, as in an electride, count as an atom's unless the density has a maximum there.", "The remaining notes are on the crystal's structure and ground state.", "Without a U, r²SCAN can turn an insulating sulfide or selenide with moments into a metal, as r²SCAN did GaV₄S₈ in our tests, though most such metals had no gap in HSE06 either.", "r²SCAN can give a metal moments that are too large, or that the real one lacks, and can choose the wrong order."], "structure": {"cell": {"a": 10.176}, "sites": [["Ni", "4a", 0, 0, 0], ["Ni", "16e", 0.6275, 0.6275, 0.6275], ["Ga", "4c", 0.25, 0.25, 0.25], ["Se", "16e", 0.3867, 0.3867, 0.3867], ["Se", "16e", 0.8668, 0.8668, 0.8668]], "relaxed_in": "r²SCAN", "starting_structure": "a calculated one from the Alexandria database"}, "values": {"mean_charges_e": {"Ni": 0.59, "Ga": 1.02, "Se": -0.49}, "charges_of_unlike_sites_e": {"Ni1": 0.47, "Ni2": 0.62, "Se1": -0.56, "Se2": -0.43}, "mean_basin_volumes_Å3": {"Ni": 11.5, "Ga": 14.8, "Se": 23.9}}, "ground_state": {"method": "r²SCAN", "program": "our DFT code", "energy_above_hull_meV_per_atom": 36, "magnetic_order": "ferrimagnetic"}, "run_times": {"this_property": ["Our DFT code, r²SCAN single point with Bader charges (14 atoms, 7×7×7 k-mesh, spin-polarised): 3.3 min on 4 vCPUs (Intel Xeon)."]}}